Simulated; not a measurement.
{"formula": "Sr2Bi2O7", "space_group": "Imma", "property": "point defect", "of": {"defect": "Li on Sr's site", "site": ["Sr", "4a", 0, 0, 0]}, "method": {"name": "r²SCAN supercell at one k-point, searched from several starting structures in PBEsol, corrected for its size, and set against HSE06's band edges", "program": "VASP 6.6.1, with our DFT code for the band edges and the permittivity, and pydefect 0.10.1 for the correction", "known_error": "Twenty-four acceptors' levels were 0.26 eV from measured ones on average, and mostly too deep, and localised holes were up to 0.8 eV too deep; formation energies were 0.5 eV off for Schottky and Frenkel pairs, nearly all in halides, and a like calculation of neutral oxygen vacancies was 0.8 eV off."}, "notes": ["Charges from +1 to −1 were calculated, in a supercell of 88 atoms whose images lie 11.1 Å apart. There, at one mean-value k-point, away from Γ, VASP relaxed twelve defect structures with PBEsol, and then, with r²SCAN, the best at each charge that the defect held. A relaxation stops, often at its first step in the second functional, once it is predicted to gain under 4 meV more in the first or 8 meV in the second, and that gain is counted. One that runs out of steps may have up to 50 meV left. The size correction (after Kumagai and Oba) uses a static permittivity of 15 to 24 by axis. Of two sites it is on the one that is lowest at a charge of −1, by 0.15 eV in PBEsol. Its other charges were started only there, and on another site its levels may differ."], "caution": "Some of these results are doubtful; see the notes after them.", "values": {"host_band_gap_eV": 1.67, "stable_charges": [1, 0, -1], "transition_levels": [{"charges": "+1/0", "above_valence_band_eV": 0.66, "below_conduction_band_eV": 1.01}, {"charges": "0/-1", "above_valence_band_eV": 0.7, "below_conduction_band_eV": 0.96, "kind": "hole localised at the defect"}], "formation_energy_with_fermi_level_at_valence_band_top_eV": {"+1": 2.05, "0": 2.71, "-1": 3.42}, "formation_energy_with_fermi_level_in_mid_gap_eV": 2.58, "growth_for_these_energies": {"chemical_potentials_from_elements_at_0_K_eV": {"Li": -2.81, "Sr": -5.63}, "in_equilibrium_with": ["solid SrBi₂O₄ from the Materials Project", "solid SrBiO₃ from the Materials Project", "solid Li₆Sr₃Bi₂O₁₁ (structure by analogy)"]}, "unpaired_electrons": {"+1": 0, "0": 1, "-1": 0}, "capture_of_a_carrier": {"charge_before": 0, "captures": "electron", "zero_phonon_line_eV": 0.96, "relaxation_energy_eV": 0.71, "mean_phonon_energy_meV": 47, "huang_rhys_factor": 15.3, "classical_barrier_to_nonradiative_capture_eV": 0.02, "emission_peak_if_radiative_eV": null, "emission_width_at_300_K_eV": null}}, "structure": {"cell": {"a": 7.814, "b": 10.811, "c": 7.892}, "sites": [["Sr", "4a", 0, 0, 0], ["Sr", "4c", 0.25, 0.25, 0.25], ["Bi", "4b", 0, 0, 0.5], ["Bi", "4d", 0.25, 0.25, 0.75], ["O", "4e", 0, 0.25, 0.8526], ["O", "8h", 0, 0.0949, 0.2747], ["O", "16j", 0.2115, 0.1185, 0.5599]], "relaxed_in": "r²SCAN", "starting_structure": "a guess, made by putting other elements into another crystal's structure, and relaxing or resizing it with learned potentials"}, "ground_state": {"method": "r²SCAN", "program": "our DFT code", "energy_above_hull_meV_per_atom": 0, "magnetic_order": "none"}, "notes_on_the_results": {"notes": ["Aligned by the mean electrostatic potential, HSE06's valence-band top lies 0.79 eV below r²SCAN's, and its conduction-band bottom 0.14 eV above r²SCAN's, whose gap is 0.74 eV with the supercell's settings. These values leave out spin–orbit coupling, which widens the ground state's gap by 0.04 eV. Unless it is said below, a deep level stays put while those edges move, so its depth changes by that edge's shift.", "At the level (0/−1) the hole is localised on a single O (one with 1 Bi, 1 Li and 2 Sr neighbours). Its energy is taken from the orbital that it empties, in the distorted cell with that orbital filled, since r²SCAN would spread it out, and moves with the valence-band top from r²SCAN to HSE06.", "At a charge of −1, it has 4 O at 2.08 to 2.39 Å, where Sr had 6 O at 2.40 to 2.64 Å (of which 2 O are now 3.20 Å away), and lies 0.6 Å off the site. At a charge of +1, it has 3 O at 1.88 to 2.01 Å, where Sr had 6 O at 2.40 to 2.64 Å (of which 3 O are now 3.39 to 4.01 Å away), and lies 0.9 Å off the site, and one O atom has moved 1.4 Å away from the defect's site, and two O have formed a bond of 1.50 Å. At a charge of 0 the defect has the localised hole. 83% of its orbital is on one O. The O's bond to Bi, of 2.07 Å, lengthens by 0.10 Å, its bond to Li, of 2.08 Å, lengthens by 0.14 Å, and its 2 bonds to Sr, of 2.60 to 2.64 Å, lengthen by between 0.15 and 0.20 Å.", "By these energies the crystal can't form from O₂ at 1000 K and 1 bar (−1.10 eV for O), so the growth that needs the least of that gas is taken, whether or not it is the best.", "At a charge of 0 the defect can capture an electron from the conduction-band bottom, which frees 0.96 eV. The atoms then move, by 2.8 amu^½ Å in mass-weighted distance, and give 0.71 eV to phonons, so the emission peaks at 0.25 eV. Of that relaxation, 0.23 eV is the correction for the cell's size, mostly for the ions' polarisation beyond it. The motion and its forces are only those within the cell. By the forces that set off that motion, the phonons' mean energy is 47 meV, and so the Huang–Rhys factor is 15. That makes the band 0.43 eV wide at half its height in the cold, and 0.51 eV at 300 K. The two states' parabolas cross 0.02 eV up, which is the classical barrier to capture without light. Any error in HSE06's gap passes into these energies. Stiff modes rule the phonons' mean energy, so the Huang–Rhys factor is a lower bound. By these energies so much of what the capture frees goes to phonons that it would hardly give light, so its peak and width are only for information. In our tests in GaN, this method's emission peaks were 0.15 to 0.9 eV too low.", "By this method a hole also traps itself in the perfect crystal, by 0.34 eV, so no more than the rest of its depth binds it to the defect.", "The charge 0 is stable by only 0.02 eV, which is within this method's error, so it may not be stable at all. This Li has no valence electron left to give once the defect's charge is −1, so at +1 the further holes are on the host's atoms. Only the nearest neighbours are listed, so longer bonds may be left out.", "The remaining notes are on the crystal's structure and ground state.", "At its size, the gap in r²SCAN is typically 20 to 40% too narrow, by our tests, and can be under half the real one."]}, "run_times": {"this_property": ["Our DFT code, r²SCAN single point (22 atoms, 3×3×3 k-mesh): 12 s on 4 vCPUs (AMD EPYC).", "Our DFT code, HSE06 single point with band energies (22 atoms, 48 k-points, bands at 3 k-points): 16 min on 16 vCPUs (AMD EPYC).", "Our DFT code, r²SCAN single point with band energies (22 atoms, 4×4×4 k-mesh, bands at 4 k-points): 23 s on 4 vCPUs (AMD EPYC).", "Our DFT code, r²SCAN DFPT Γ-point phonons, permittivity and Born charges with their ground state (22 atoms, 4×4×4 k-mesh, further k-points of its own for the field's response): 2.1 min on 16 vCPUs (AMD EPYC).", "pydefect, finite-size charge corrections, 24 runs: 2 to 6 s each on 4 vCPUs (AMD EPYC), summing to 86 s.", "Its runs, timed or not, include those on the perfect crystal, and any on an element, but not those behind its hull of competing phases."]}}